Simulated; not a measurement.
{"material": "amorphous SiO₂/largely crystalline HfO₂ with an oxide layer of W, at 3.6×10¹⁴ cations/cm²", "family": "thinner and thicker dipole layers between amorphous silica and largely crystalline hafnia", "design": {"dopant": "W", "codopant": null, "share": 50, "cations": 4}, "added_cations_1e14_per_cm2": {"W": 3.63}, "method": "Learned potentials made this structure. NEP89 quenched the two films, and PET-MAD relaxed them, and then, with every mass set to 25 u, melted the middle of the stack at 5000 K, held it at 3200 K for 4.5 ps, cooled it to 1400 K in 9 ps and then to 100 K, and relaxed it. r²SCAN at 500 eV (PAW, Γ point, dipole correction) then relaxed it for up to 12 steps, towards 0.12 eV/Å. Atoms tagged 0 stayed where the potentials put them, and those tagged 2 moved as one body. The undoped stacks' and crystalline oxides' values were calculated beforehand in the DFT code, with the same PAW files. A threshold shift is the vacuum step of a blank, which is the same stack with a layer of HfO₂, less this stack's. The blank's layer has as many cations as this one. What HSE06 adds to the blank is taken from a blank with eight. No cell was tested for whether bonds still join the silica to the hafnia.", "check_against_measurements": "At this dose the method failed its check. With La, Al and Y, mean shifts from the blank were 0.165 V off, where predicting no shift gives 0.166, though the three came out in the measured order. From the stack with no layer, which wasn't the check's zero, they were 0.05 V off. The measured values were interpolated or scaled from other doses, and the other elements and quantities are unchecked at this one. No measured shift was compared for W.", "limits": "There is no silicon channel, gate metal or fixed charge, and the layer was put at the interface by hand. The potentials have no explicit long-range electrostatics. PET-MAD's energies favour large dipoles more than r²SCAN's do, so it probably exaggerates differences between layers. The slab's free faces can set its gap. The melt's height is fixed by an assumed volume for each oxide, which the added thickness mostly repeats.", "note": "This is one small glass. Its step scatters from glass to glass by 0.6 to 1.2 V, depending on the layer, so only the mean of many is a prediction. A state's shares are as the DFT code divides it among the atoms, and another division would give other shares.", "zero_of_the_shifts": "The blank only adds HfO₂ to HfO₂, which should shift nothing, yet its vacuum step lies 0.21 ± 0.05 V from that of the stack with no layer, for an unknown cause. So the zero of these shifts is unsure by about that much, and those from the blank were mostly more negative than the measured ones. This layer's mean shift is negative from the blank and positive from the stack with no layer, so the calculation doesn't show which way it moves a threshold.", "threshold_shift_of_all_cells_V": {"mean": -0.189, "standard_error": 0.075, "cells": 126, "mean_from_the_stack_with_no_layer": 0.023}, "r2SCAN": {"vacuum_step_hafnia_less_silica_eV": -0.666, "slab_gap_eV": 2.972, "highest_filled_state_shares": {"O": 0.96, "Si": 0.0, "Hf": 0.04, "W": 0.0}, "lowest_empty_state_shares": {"O": 0.39, "Si": 0.01, "Hf": 0.05, "W": 0.55}, "threshold_shift_V": -0.32, "largest_force_left_eV_per_angstrom": 0.14, "dopants": {"W": {"effective_coordination_number": 4.5, "oxygen_bond_angstrom": 1.848, "share_of_its_oxygens_on_Si": 0.16, "share_of_its_oxygens_on_Hf": 0.68}}, "Si_O_Si_bridges": 45, "oxygens_on_one_Si": 6, "O_O_bonds": 0}, "structure_from_the_learned_potentials": {"cell_angstrom": [10.5, 10.5, 29.0], "elements": "O O Si O O O O O O Si Si O Si Si Si O O O Si O O O Si O O O Si Si O O Si O O O Si O Si O O Si O O O O O Si O Si O Si Si O O Si Si Si O O O O O Si O O O O Si Si O O O O Hf Hf O Hf O O Hf O Hf O O Hf Hf O Hf O Hf O O O O O O Hf O O O O O Hf O Hf O O Hf Hf O O Hf O O O O O O O O O Hf O O O O Hf O O Hf Hf Hf O O Hf O Hf Hf O O O O O Hf O W W O O O O O O O O O W W O O O", "tags": "1000010001111101010001000001111010010001110111011001110010010001001010101112121211112221212222111111221111212121222121221211221211112222222211221111111111111111", "positions_angstrom": [[5.21, 4.491, 10.367], [2.27, 1.735, 8.635], [4.449, 5.534, 6.438], [8.019, 7.15, 5.445], [8.524, 3.012, 6.67], [10.042, 5.187, 10.72], [5.318, 6.712, 5.697], [0.569, 9.319, 8.885], [6.514, 10.289, 7.935], [2.954, 0.782, 9.809], [1.157, 7.642, 12.485], [5.889, 8.569, 9.984], [10.053, 2.05, 12.971], [1.978, 0.2, 12.831], [6.81, 8.898, 8.753], [9.804, 3.059, 14.245], [5.598, 1.404, 6.072], [8.344, 9.011, 9.356], [6.651, 0.181, 6.337], [6.735, 7.722, 7.643], [9.37, 0.597, 8.089], [2.224, 0.656, 11.275], [8.494, 4.187, 7.782], [1.124, 5.967, 8.561], [9.398, 8.479, 7.136], [2.342, 7.92, 7.414], [1.857, 1.486, 7.047], [9.518, 3.649, 10.455], [4.42, 1.282, 10.254], [10.379, 7.05, 13.299], [7.485, 1.854, 11.695], [7.057, 4.287, 8.482], [4.091, 4.701, 12.627], [2.818, 5.676, 6.344], [5.484, 4.293, 8.827], [1.519, 4.281, 13.254], [4.62, 2.615, 6.57], [8.17, 0.663, 5.9], [8.886, 5.684, 7.366], [5.606, 8.342, 11.547], [3.153, 0.441, 13.983], [4.724, 6.984, 11.506], [1.88, 10.378, 6.816], [2.404, 6.704, 12.93], [10.417, 2.779, 11.521], [0.938, 5.929, 10.171], [4.791, 5.529, 8.033], [2.569, 5.156, 12.431], [5.974, 1.91, 12.379], [1.972, 9.331, 8.049], [1.638, 6.504, 7.094], [8.014, 3.204, 10.939], [0.712, 1.04, 13.371], [5.193, 5.411, 11.68], [9.27, 1.555, 6.766], [6.573, 7.714, 6.023], [0.902, 7.393, 10.879], [0.367, 1.914, 6.488], [4.869, 4.063, 5.838], [6.988, 0.662, 10.668], [4.868, 2.918, 8.172], [9.285, 6.987, 6.484], [3.149, 9.836, 9.041], [6.673, 5.469, 12.28], [9.59, 3.572, 8.81], [6.321, 9.27, 5.55], [5.469, 0.724, 11.327], [9.541, 9.507, 8.392], [1.538, 9.155, 12.807], [3.066, 2.214, 6.25], [2.175, 5.104, 10.83], [0.346, 6.641, 6.092], [1.375, 8.014, 19.495], [6.611, 5.163, 18.258], [10.13, 1.642, 19.977], [3.024, 0.758, 22.018], [6.29, 0.763, 19.933], [8.274, 9.85, 21.539], [4.607, 10.026, 19.399], [6.523, 7.445, 23.552], [9.269, 3.349, 16.354], [8.625, 1.328, 12.708], [10.063, 5.205, 19.88], [6.941, 1.171, 18.054], [10.024, 6.006, 22.029], [3.02, 4.631, 23.503], [8.278, 3.341, 23.125], [3.162, 8.739, 19.134], [4.776, 8.592, 23.123], [10.02, 1.198, 16.621], [1.276, 7.122, 21.737], [4.773, 1.876, 21.732], [4.775, 7.124, 21.734], [3.022, 9.882, 23.486], [7.854, 7.546, 15.302], [9.556, 6.826, 16.628], [5.851, 6.584, 17.177], [4.089, 2.373, 15.739], [8.294, 5.27, 14.119], [9.932, 8.089, 20.07], [10.023, 7.444, 23.552], [3.024, 6.005, 22.029], [4.995, 3.855, 17.974], [1.284, 4.968, 18.793], [6.17, 8.917, 18.666], [10.333, 3.382, 18.087], [6.523, 6.008, 22.026], [10.305, 5.112, 13.81], [10.028, 2.191, 23.546], [2.466, 4.6, 16.85], [8.274, 8.595, 23.124], [5.558, 6.393, 14.544], [8.279, 4.6, 21.546], [1.278, 1.875, 21.727], [1.27, 9.847, 21.539], [7.596, 2.452, 16.603], [6.526, 9.887, 23.495], [2.983, 0.753, 19.911], [4.78, 9.848, 21.54], [10.029, 4.634, 23.503], [1.382, 1.344, 18.947], [3.024, 2.188, 23.552], [7.433, 3.17, 19.025], [0.606, 9.938, 18.409], [4.77, 4.598, 21.546], [4.774, 3.341, 23.127], [2.454, 1.495, 17.171], [6.525, 4.634, 23.497], [6.48, 8.382, 16.718], [8.05, 8.338, 19.795], [9.127, 3.391, 19.905], [8.349, 7.864, 17.855], [8.273, 7.124, 21.735], [10.026, 0.756, 22.019], [6.524, 2.194, 23.548], [1.274, 8.591, 23.123], [6.524, 0.759, 22.02], [3.027, 7.442, 23.555], [10.024, 9.885, 23.494], [8.276, 1.875, 21.732], [10.459, 5.198, 15.734], [2.414, 3.205, 18.953], [1.277, 3.34, 23.125], [1.274, 4.596, 21.544], [7.067, 6.612, 13.803], [3.737, 0.298, 15.807], [5.122, 9.612, 15.635], [4.977, 9.798, 11.978], [8.348, 5.136, 17.17], [8.528, 10.349, 18.83], [2.438, 6.207, 19.784], [0.659, 6.807, 17.916], [2.568, 9.675, 16.304], [7.722, 10.195, 16.583], [10.121, 8.776, 16.125], [3.468, 3.209, 17.252], [9.555, 10.1, 17.217], [4.947, 0.698, 17.633], [6.912, 6.341, 19.833], [6.853, 8.069, 12.587]]}, "structure_after_r2SCAN": {"cell_angstrom": [10.5, 10.5, 29.0], "elements": "O O Si O O O O O O Si Si O Si Si Si O O O Si O O O Si O O O Si Si O O Si O O O Si O Si O O Si O O O O O Si O Si O Si Si O O Si Si Si O O O O O Si O O O O Si Si O O O O Hf Hf O Hf O O Hf O Hf O O Hf Hf O Hf O Hf O O O O O O Hf O O O O O Hf O Hf O O Hf Hf O O Hf O O O O O O O O O Hf O O O O Hf O O Hf Hf Hf O O Hf O Hf Hf O O O O O Hf O W W O O O O O O O O O W W O O O", "tags": "1000010001111101010001000001111010010001110111011001110010010001001010101112121211112221212222111111221111212121222121221211221211112222222211221111111111111111", "positions_angstrom": [[5.146, 4.502, 10.352], [2.27, 1.735, 8.635], [4.449, 5.534, 6.438], [8.019, 7.15, 5.445], [8.524, 3.012, 6.67], [10.126, 5.157, 10.758], [5.318, 6.712, 5.697], [0.569, 9.319, 8.885], [6.514, 10.289, 7.935], [2.922, 0.78, 9.797], [1.058, 7.697, 12.465], [5.837, 8.574, 9.94], [10.034, 2.104, 12.893], [1.892, 0.236, 12.727], [6.81, 8.898, 8.753], [9.84, 3.284, 14.015], [5.598, 1.404, 6.072], [8.34, 9.014, 9.36], [6.651, 0.181, 6.337], [6.735, 7.722, 7.643], [9.37, 0.597, 8.089], [2.058, 0.628, 11.16], [8.494, 4.187, 7.782], [1.124, 5.967, 8.561], [9.398, 8.479, 7.136], [2.342, 7.92, 7.414], [1.857, 1.486, 7.047], [9.519, 3.644, 10.446], [4.341, 1.34, 10.305], [10.201, 7.266, 13.246], [7.439, 1.932, 11.713], [7.057, 4.287, 8.482], [4.153, 4.787, 12.644], [2.818, 5.676, 6.344], [5.484, 4.293, 8.827], [1.608, 4.016, 13.141], [4.62, 2.615, 6.57], [8.17, 0.663, 5.9], [8.886, 5.684, 7.366], [5.548, 8.394, 11.506], [3.105, 0.698, 13.71], [4.626, 7.044, 11.511], [1.88, 10.378, 6.816], [2.003, 6.443, 13.048], [10.419, 2.668, 11.382], [0.994, 5.918, 10.167], [4.791, 5.529, 8.033], [2.598, 5.008, 12.395], [5.927, 1.984, 12.389], [1.972, 9.331, 8.049], [1.638, 6.504, 7.094], [8.004, 3.271, 10.953], [0.578, 0.972, 13.297], [5.19, 5.49, 11.617], [9.27, 1.555, 6.766], [6.573, 7.714, 6.023], [0.949, 7.39, 10.861], [0.367, 1.914, 6.488], [4.869, 4.063, 5.838], [6.942, 0.742, 10.674], [4.868, 2.918, 8.172], [9.285, 6.987, 6.484], [3.149, 9.836, 9.041], [6.737, 5.582, 12.03], [9.59, 3.572, 8.81], [6.321, 9.27, 5.55], [5.424, 0.793, 11.348], [9.541, 9.507, 8.392], [1.671, 9.128, 12.786], [3.066, 2.214, 6.25], [2.264, 5.116, 10.789], [0.346, 6.641, 6.092], [1.257, 8.472, 19.085], [6.486, 5.623, 17.836], [10.015, 2.085, 19.544], [2.889, 1.238, 21.576], [6.166, 1.246, 19.508], [8.139, 10.33, 21.098], [4.474, 10.5, 19.0], [6.387, 7.925, 23.111], [9.055, 3.775, 15.992], [8.565, 1.425, 12.739], [9.955, 5.669, 19.392], [6.856, 1.583, 17.65], [9.888, 6.486, 21.588], [2.885, 5.112, 23.061], [8.142, 3.821, 22.684], [3.082, 9.156, 18.943], [4.64, 9.073, 22.682], [9.913, 1.64, 16.251], [1.14, 7.602, 21.295], [4.637, 2.357, 21.291], [4.639, 7.604, 21.293], [2.886, 10.362, 23.044], [7.77, 7.858, 14.938], [9.474, 7.278, 16.124], [5.74, 7.068, 16.79], [4.062, 2.755, 15.307], [8.481, 5.382, 14.007], [9.821, 8.545, 19.668], [9.887, 7.924, 23.11], [2.889, 6.485, 21.588], [4.918, 4.274, 17.544], [1.09, 5.475, 18.183], [6.088, 9.422, 18.24], [10.202, 3.783, 17.682], [6.388, 6.488, 21.585], [10.59, 5.263, 13.684], [9.892, 2.672, 23.104], [2.553, 5.079, 16.224], [8.139, 9.076, 22.682], [5.736, 6.186, 14.401], [8.144, 5.08, 21.105], [1.143, 2.356, 21.286], [1.134, 10.328, 21.097], [7.403, 2.85, 16.144], [6.391, 10.368, 23.054], [2.858, 1.26, 19.432], [4.644, 10.329, 21.098], [9.893, 5.114, 23.062], [1.25, 1.842, 18.46], [2.889, 2.668, 23.111], [7.374, 3.604, 18.566], [0.518, 10.383, 17.986], [4.634, 5.078, 21.105], [4.638, 3.821, 22.686], [2.35, 1.934, 16.689], [6.389, 5.115, 23.056], [6.44, 8.829, 16.332], [7.956, 8.813, 19.366], [9.031, 3.844, 19.494], [8.326, 8.336, 17.416], [8.137, 7.605, 21.293], [9.891, 1.237, 21.578], [6.389, 2.675, 23.107], [1.139, 9.072, 22.682], [6.389, 1.239, 21.579], [2.891, 7.922, 23.114], [9.888, 10.366, 23.053], [8.14, 2.356, 21.291], [10.541, 5.512, 15.579], [2.267, 3.722, 18.384], [1.141, 3.821, 22.684], [1.139, 5.077, 21.102], [7.166, 6.611, 13.616], [3.719, 0.679, 15.525], [5.111, 10.019, 15.258], [4.927, 9.848, 11.934], [8.234, 5.606, 16.762], [8.437, 10.791, 18.418], [2.228, 6.615, 19.292], [0.545, 7.354, 17.437], [2.63, 10.017, 16.116], [7.657, 10.633, 16.16], [10.042, 9.242, 15.652], [3.405, 3.655, 16.765], [9.474, 10.518, 16.801], [4.847, 1.14, 17.224], [6.789, 6.804, 19.396], [6.817, 8.127, 12.476]]}, "run_times": ["melt and quench of 2 cells with the learned potential PET-MAD, 64 runs (160 atoms): 2,167 to 4,503 s each on 4 vCPUs (AMD EPYC, Intel Xeon).", "r²SCAN relaxation, 128 runs (160 atoms): 120 to 863 s each on 16 vCPUs (AMD EPYC, Intel Xeon).", "HSE06 single point, 4 runs (160 atoms): 440 to 1,287 s each on 16 vCPUs (AMD EPYC, Intel Xeon)."]}